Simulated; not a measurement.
{"formula": "Pb3Te2Cl2", "space_group": "C2/m", "property": "refractive index and optical absorption", "method": {"name": "r²SCAN with spin–orbit coupling, by independent particles, with the shift that would give HSE06's gap without the coupling, and without excitons, local fields or phonons", "program": "dft", "known_error": "In our tests it missed 15 measured gaps of compounds of Tl, Pb or Bi by 0.4 eV on average, mostly too low, and eight refractive indices were 4% too high."}, "notes": ["Each transition is smeared by 0.1 eV, which limits how well an onset is placed.", "In our tests on five halides of Tl or Pb, HSE06's gap with the coupling was 0.4 to 1.0 eV narrower than the measured one.", "The remaining notes are on the crystal's structure and ground state.", "Without spin–orbit coupling, the gap in r²SCAN+rVV10 of a compound of Pb, Bi or Po can be far wider than the real one, as it is in PbTe and Bi₂Te₃.", "With spin–orbit coupling a gap in r²SCAN+rVV10 is usually too narrow, so it needn't be nearer the real one than the gap without."], "structure": {"cell": {"a": 14.883, "b": 4.523, "c": 7.605, "beta": 106.63}, "sites": [["Pb", "2a", 0, 0, 0], ["Pb", "4i", 0.244, 0, 0.7632], ["Te", "4i", 0.3879, 0, 0.1572], ["Cl", "4i", 0.1448, 0, 0.3456]], "relaxed_in": "r²SCAN+rVV10", "starting_structure": "a calculated one from the Alexandria database"}, "values": {"refractive_index_at_long_wavelengths": 3.42, "electronic_permittivity": 11.7, "refractive_index_at_589_nm": 4.34, "refractive_index_at_589_nm_by_polarisation": {"at 29° from c": 3.16, "along b": 4.7, "at 12° from a": 5.06}, "birefringence_at_long_wavelengths": 1.101, "birefringence_at_589_nm": 1.907, "abbe_number": null, "onset_of_direct_absorption_at_1_per_μm_eV": 0.87, "onset_above_band_gap_eV": 0.0, "onset_of_direct_absorption_at_10_per_μm_eV": 1.75, "direct_absorption_at_589_nm_per_μm": 39, "efficiency_of_an_ideal_solar_cell_0.5_μm_thick_by_direct_absorption_percent": 27.5}, "ground_state": {"method": "r²SCAN+rVV10", "program": "dft", "energy_above_hull_meV_per_atom": 78, "magnetic_order": "none"}, "notes_on_the_results": {"notes": ["Every transition is moved up by 0.18 eV, which without the coupling would make the least direct gap 1.56 eV, as in HSE06. The coupling narrows r²SCAN's least direct gap by 0.69 eV, to 0.69 eV, which the shift makes 0.87 eV. It narrows r²SCAN's band gap by 0.69 eV, and the same change turns the 1.56 eV in HSE06 into 0.87 eV.", "Some polarisation reaches 1 per μm at 0.87 eV, and at 1.69 eV all of them do, a spread of 0.82 eV. The first polarisation lies along b and the last nearly perpendicular to the ab plane, 90° apart.", "Up to 8 eV, the mean ε₂, smoothed by 0.1 eV, has a peak of 16 at 2.2 eV.", "Light of 589 nm lies above the direct gap, so the index there is the real part of a complex one, which we haven't tested and which can change fast with the wavelength. The mean index doesn't rise from 656 nm to 486, where it is 4.43 and 3.31, so it has no Abbe number.", "Sunlight (AM1.5G) offers 52.1 mA/cm² above the band gap of 0.87 eV, of which a film 500 nm thick on a mirror, with no reflection at its front, absorbs 51.1. With only the radiative loss of a perfect absorber with that gap, a film's efficiency would be 27.5%.", "Without the coupling, by the same functional and shift, absorption would reach 1 per μm at 1.75 eV, which is 0.19 eV above its band gap of 1.56 eV; the spread between polarisations would be 0.75 eV; at 589 nm the absorption would be 5.2 per μm and the index 4.06; a film's efficiency would be 25.3%."]}, "run_times": {"this_property": ["r²SCAN single point, 2 runs (7 atoms): 10 s (36 k-points) and 20 s (160 k-points) on 4 vCPUs (Intel Xeon).", "r²SCAN single point with band energies, 2 runs (7 atoms, 36 k-points): 10 s (bands at 5 k-points) and 17 s (bands at 100 k-points) on 4 vCPUs (Intel Xeon).", "HSE06 single point with band energies (7 atoms, 72 k-points, bands at 4 k-points): 29 s on 16 vCPUs (Intel Xeon).", "r²SCAN+SOC single point with band energies (7 atoms, 36 k-points, with a search for the band edges over many further k-points): 4 s on 16 vCPUs (AMD EPYC).", "r²SCAN+SOC single point with independent-particle optics (7 atoms, 225 k-points, 1,800-point k-mesh for the optics, 174 bands): 3.1 min on 16 vCPUs (AMD EPYC).", "r²SCAN single point with independent-particle optics (7 atoms, 225 k-points, 1,800-point k-mesh for the optics, 87 bands): 24 s on 16 vCPUs (AMD EPYC).", "r²SCAN single point with independent-particle optics (7 atoms, 72 k-points, 36-point k-mesh for the optics, 87 bands, k·p interpolation between the k-points): 49 s on 4 vCPUs (Intel Xeon).", "Together these used 71 vCPU-minutes."]}}